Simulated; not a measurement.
{"film": "amorphous In–Ga–Zn oxide (In:Ga:Zn = 1:2:1)", "defect": "one added H", "method": "Plane-wave PAW DFT in VASP 6.6.1, with the potentials In_d, Ga_d_GW, Zn, O and H, at 450 eV, in a periodic amorphous cell of about 72 metal atoms, made self-consistent at the one k-point (¼, ¼, ¼). Each run begins with a rough one in PBEsol, which in a charged cell gives a BRMIX warning, as it starts from neutral atoms. Every run is a single point at a structure that r²SCAN relaxed in our DFT code, in a cell that a learned potential had quenched. A defect's structure is a minimum from a search about one site. It needn't be the lowest there, nor its charge the stable one. The cell has one defect for about 100 O, and a uniform background cancels any charge. Its O are matched to the perfect film's by the least movement, which also names any vacant site, and a distance from the defect is from the nearest of that site and its H. The O K edge is the absorption of X-rays by one O's 1s electron, in the dipole approximation, as the mean of three polarisations. The cell is made self-consistent, without spin, with a whole 1s electron or half of one taken from that O and from the cell, in the meta-GGA r²SCAN or LAK. With that density held, the empty levels are found at four special k-points. A line's energy is its level, plus the cost in total energy of the whole hole in the same functional, plus one constant for each method, which puts crystalline ZnO's highest peak at 537.6 eV, the median of seven published spectra, which span 1.1 eV. Lines are Gaussians, 1 eV wide at half height, and there are no vibrations or excitations of a second electron. Everything is for 528 to 548 eV. The edge is where the cross-section first reaches 0.25 Mb, the mean energy is weighted by it, and a peak is a maximum that stands out by 3% of the highest. An initial-state shift is the depth of r²SCAN's 1s level with no hole, less the mean in the perfect cell. For that, the levels of the half of the atoms that lie furthest from the defect are aligned with the perfect cell's. The O is the hydroxyl's, or at a vacancy the one within 4 Å whose level the vacancy changes most, up or down. It's compared with the O at the same site of the perfect film. A film's spectrum would be the mean over all its O. The initial-state shifts aren't corrected for the charged defect's periodic images or background. In, Ga and Zn count as bonded to O within 2.65, 2.35 and 2.5 Å, and to H within 2.45, 2.2 and 2.25, and H to O within 1.3.", "film's_making": "The film is modelled by 8 cubic, periodic and stoichiometric cells of 171 atoms, with no surface and no hydrogen of their own. A learned potential cooled each from a melt, at 10 K/ps from 1,900 to 700 K, at no pressure. r²SCAN relaxed the cells to zero pressure, though a cube keeps a shear stress of about 1 GPa, and aged them: it put a vacancy (neutral, and +2) or a proton at each O, or a hydride beside each metal atom, relaxed, undid that and relaxed again, and kept any form that was over 0.04 eV lower with no O–O or metal–metal bond. A wider search can still find lower ones. A sputtered or ALD film isn't made so, and its structure may differ.", "known_errors": "At three sites in r²SCAN with a whole hole, a 3×3×3 mesh in place of the four k-points changed the cross-section by 1% on average, and moved the edge and peaks by at most 0.1 eV, though a faint peak can come or go. No larger cell was tried, and no second code has repeated a spectrum.", "lab_check": "Six measured peaks of crystalline β-Ga₂O₃, In₂O₃ and Mg(OH)₂ were compared with our nearest ones. On the scale that we had fixed beforehand, from the highest peaks of ZnO and MgO, r²SCAN's with a whole hole were 1.0 eV off on average, or 30% of the peaks' spacing, which misses our bar of 15%. That matched different peaks of MgO, so after seeing the spectra we set the scale here on ZnO alone. On it the miss is 0.5 eV (15%) with a whole hole in either functional, which is no fresh test. Half a hole does as well on the oxides, but gives no separate first peak in the hydroxide. The heights weren't checked, and we found no measured spectrum of a film like these or of a defect.", "series": "O K edges: added H atoms in amorphous In–Ga–Zn oxide (In:Ga:Zn = 1:2:1)", "cell": {"name": "cell 2, site 124", "atoms_with_no_defect": "In18 Ga36 Zn18 O99", "side_Å": 12.88, "film's_density_g/cm³": 5.66}, "charge": "+1", "hydrogen_is": "a hydroxyl", "atoms_within_4_Å_of_the_defect_or_described_below,_by_their_numbers_in_this_cell,_xyz_in_Å": "H 171: 0.00 0.00 0.00; O 83: 0.11 0.09 -0.96; O 123: -0.97 -0.96 1.86; O 85: 0.94 1.21 2.05; In 16: 2.13 0.39 -1.53; Ga 50: -0.72 0.69 2.73; In 12: -0.57 2.04 -2.00; O 109: -2.18 1.94 -0.65; O 115: 2.04 2.33 -0.43; Ga 19: 0.29 -2.38 2.12; O 124: 1.89 -1.48 2.16; Ga 33: 1.32 2.84 1.16; O 79: 1.71 -1.84 -2.30; Ga 32: -2.71 -1.51 1.43; In 11: -0.35 -1.62 -3.05; O 126: -0.71 0.37 -3.40; O 84: 3.49 -0.36 -0.16; Ga 47: 2.30 0.18 2.81; O 114: -1.88 2.07 2.37; O 105: -0.02 -3.62 0.79; O 117: 1.41 2.06 -2.82; O 102: -3.70 -0.02 1.12; O 130: -2.88 -2.71 0.06; Ga 29: -3.79 1.11 -0.38; Zn 64: 3.29 -2.05 0.89", "about_this_form": ["The film doesn't go back once this defect is undone, so its changes include a lasting rearrangement."], "O": "atom 83", "is": "a hydroxyl's O", "neighbours_(and_how_many_O_each_metal_has)": "In at 2.12 Å (6 O), In at 2.31 Å (6 O); H at 0.967 Å", "from_the_defect_Å": 0.97, "in_the_perfect_film": "Ga at 1.89 Å (5 O), In at 2.10 Å (5 O), In at 2.18 Å (6 O)", "moved_from_there_Å": 1.82, "initial-state_shift_in_r²SCAN_eV": 0.24, "of_which_the_change_from_the_perfect_film_eV": 0.61, "absorption_in_the_perfect_film": {"cross-section_in_Mb_at_every_0.5_eV_from_528_eV": {"r²SCAN, whole hole": "0.00 0.00 0.00 0.00 0.02 0.10 0.20 0.28 0.39 0.58 0.94 1.20 1.13 0.78 0.57 0.64 0.67 0.59 0.47 0.41 0.41 0.41 0.46 0.53 0.56 0.54 0.54 0.58 0.57 0.53 0.52 0.51 0.49 0.47 0.43 0.41 0.40 0.40 0.39 0.37 0.34", "r²SCAN, half a hole": "0.00 0.00 0.00 0.01 0.04 0.12 0.23 0.33 0.41 0.54 0.73 1.06 1.25 0.98 0.83 0.86 0.85 0.74 0.62 0.55 0.49 0.49 0.54 0.60 0.63 0.63 0.67 0.69 0.64 0.61 0.62 0.61 0.57 0.54 0.52 0.48 0.47 0.48 0.46 0.42 0.37", "LAK, whole hole": "0.00 0.00 0.00 0.00 0.03 0.12 0.20 0.28 0.40 0.62 0.97 1.15 1.05 0.75 0.57 0.66 0.68 0.58 0.45 0.38 0.36 0.37 0.43 0.50 0.53 0.51 0.51 0.55 0.56 0.52 0.51 0.50 0.50 0.49 0.45 0.41 0.39 0.38 0.37 0.35 0.32"}, "peaks_in_eV_(and_Mb)": {"r²SCAN, whole hole": "533.6 (1.22), 535.8 (0.68), 541.7 (0.58)", "r²SCAN, half a hole": "533.9 (1.25), 541.4 (0.70)", "LAK, whole hole": "533.5 (1.16), 535.8 (0.70), 541.8 (0.57)"}, "edge_eV": {"r²SCAN, whole hole": 531.29, "r²SCAN, half a hole": 531.09, "LAK, whole hole": 531.31}, "mean_energy_eV": {"r²SCAN, whole hole": 538.63, "r²SCAN, half a hole": 538.8, "LAK, whole hole": 538.6}}, "absorption_with_the_defect": {"cross-section_in_Mb_at_every_0.5_eV_from_528_eV": {"r²SCAN, whole hole": "0.00 0.00 0.00 0.00 0.00 0.00 0.00 0.01 0.04 0.10 0.21 0.45 0.86 1.19 1.19 1.15 1.15 1.00 0.89 0.80 0.68 0.55 0.54 0.54 0.53 0.57 0.60 0.59 0.56 0.48 0.41 0.38 0.40 0.39 0.36 0.34 0.38 0.42 0.42 0.40 0.39", "r²SCAN, half a hole": "0.00 0.00 0.00 0.00 0.00 0.00 0.00 0.02 0.06 0.11 0.21 0.39 0.65 0.83 0.76 0.71 0.86 0.97 0.94 0.96 0.99 0.92 0.85 0.77 0.74 0.78 0.80 0.77 0.71 0.61 0.49 0.47 0.49 0.48 0.42 0.40 0.44 0.46 0.44 0.43 0.44", "LAK, whole hole": "0.00 0.00 0.00 0.00 0.00 0.00 0.00 0.01 0.04 0.11 0.22 0.47 0.93 1.32 1.32 1.19 1.08 0.91 0.82 0.74 0.62 0.49 0.46 0.49 0.50 0.53 0.57 0.58 0.57 0.51 0.44 0.39 0.39 0.37 0.34 0.33 0.35 0.40 0.42 0.39 0.38"}, "peaks_in_eV_(and_Mb)": {"r²SCAN, whole hole": "534.7 (1.22), 541.2 (0.60)", "r²SCAN, half a hole": "534.6 (0.83), 536.6 (0.98), 537.9 (0.99), 541.0 (0.80), 546.4 (0.46)", "LAK, whole hole": "534.7 (1.36), 541.5 (0.58)"}, "edge_eV": {"r²SCAN, whole hole": 533.11, "r²SCAN, half a hole": 533.15, "LAK, whole hole": 533.1}, "mean_energy_eV": {"r²SCAN, whole hole": 539.05, "r²SCAN, half a hole": 539.66, "LAK, whole hole": 538.95}}, "change_from_the_perfect_film_eV": {"edge": {"r²SCAN, whole hole": 1.82, "r²SCAN, half a hole": 2.05, "LAK, whole hole": 1.79}, "mean energy": {"r²SCAN, whole hole": 0.42, "r²SCAN, half a hole": 0.86, "LAK, whole hole": 0.36}}, "run_times": ["r²SCAN ground state, with core levels and field gradients, in VASP, 2 runs (171 to 172 atoms): 674 to 745 s each on 16 vCPUs (AMD EPYC, Intel Xeon).", "r²SCAN single point with a core hole, and its absorption at that density, in VASP, 2 runs (171 to 172 atoms): 1,789 to 2,801 s each on 16 vCPUs (AMD EPYC, Intel Xeon).", "r²SCAN single point with half a core hole, and its absorption at that density, in VASP, 2 runs (171 to 172 atoms): 2,086 to 2,130 s each on 16 vCPUs (AMD EPYC).", "LAK single point with a core hole, and its absorption at that density, in VASP, 2 runs (171 to 172 atoms): 2,080 to 2,470 s each on 16 vCPUs (AMD EPYC, Intel Xeon).", "LAK ground state, with core levels and field gradients, in VASP, 2 runs (171 to 172 atoms): 517 to 587 s each on 16 vCPUs (AMD EPYC, Intel Xeon)."]}